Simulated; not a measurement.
{"formula": "NbSiO4", "space_group": "I4_1/amd", "property": "band gap and magnetic moments under pressure", "method": {"name": "r²SCAN, from cells of slightly less and more volume with the shape and atoms relaxed, at 0 K", "program": "dft", "known_error": "In our tests of r²SCAN on nine mostly stiff crystals without moments, the gap's dE/d ln V was on average 1.0 eV from the measured one and its dE/dP 7 meV per GPa, though a soft crystal's error per GPa can be many times that, and those tests say nothing of a magnet's slopes."}, "notes": ["The remaining notes are on the crystal's structure and ground state.", "r²SCAN can choose the wrong magnetic order, or give one to a crystal that really has none."], "caution": "Some of these results are doubtful; see the notes after them.", "values": {"gap_slope_with_pressure_meV_per_GPa": -15.1, "gap_slope_with_log_volume_eV": 3.17, "least_direct_gap_slope_with_log_volume_eV": null, "log_moment_slope_with_log_volume": 0.2, "hydrostatic_bulk_modulus_GPa": 211}, "structure": {"origin_choice": 2, "cell": {"a": 6.612, "c": 5.861}, "sites": [["Nb", "4a", 0, 0.75, 0.125], ["Si", "4b", 0, 0.25, 0.375], ["O", "16h", 0, 0.0702, 0.1876]], "relaxed_in": "r²SCAN", "starting_structure": "a calculated one from the Alexandria database"}, "ground_state": {"method": "r²SCAN", "program": "dft", "energy_above_hull_meV_per_atom": 101, "band_gap_eV": 0.91, "magnetic_order": "antiferromagnetic"}, "notes_on_the_results": {"notes": ["With 2% less and more volume (steps of 0.02 in ln V), and the shape and atoms relaxed, in the same magnetic order, the pressure changes by +4.45 and −3.97 GPa, which is a bulk modulus of 211 GPa. Each 1% of volume changes a by 0.42% and c by 0.16%.", "The r²SCAN gap changes by −63 meV when squeezed and by +64 meV when stretched, so dE/d ln V is 3.17 eV and dE/dP is −15.1 meV per GPa.", "The least direct gap changes by −37 meV when squeezed and by −13 meV when stretched. Those make no single slope. The squeezed side alone gives a dE/d ln V of 1.85 eV and the stretched side −0.64, and neither counts as a result.", "The integral of the spin density's size, which is 0.17 μB per atom, changes by −0.40% when squeezed and by +0.41% when stretched, so d ln m/d ln V is 0.20.", "The remaining notes are on the crystal's structure and ground state.", "Without a U, the gap in r²SCAN of a compound with moments on an open d shell can be several times too narrow."]}, "run_times": {"this_property": ["r²SCAN relaxation in a fixed cell, 5 runs (12 atoms, 7×7×7 k-mesh, spin-polarised): from 12 s (2 steps) to 16 s (3 steps) on 16 vCPUs (AMD EPYC), summing to 70 s.", "r²SCAN single point with band energies, 3 runs (12 atoms, 7×7×7 k-mesh, spin-polarised): from 9 s (bands at 37 k-points) to 13 s (bands at 39 k-points) on 16 vCPUs (AMD EPYC), summing to 33 s.", "Together these used 27 vCPU-minutes."]}}